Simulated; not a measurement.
{"formula": "AlN", "space_group": "P6_3mc", "property": "phonon spectrum", "method": {"name": "harmonic phonons by finite displacements in r²SCAN", "program": "The DFT code for the forces and phonopy 4.13 for the interpolation, with our own scripts for the force constants and sums", "known_error": "In our tests of r²SCAN on insulators without moments, the highest optical frequency at Γ, without any longitudinal shift, was typically 1.3% from the measured one (91 crystals) and the entropy at 298 K 1.2% (62), with nine in ten within about 6 and 4%, but one soft polar mode was 30% too low."}, "notes": ["The force constants are from frozen waves at 8 distinct wavevectors, on a superlattice that is at least 12 Å across.", "The LO–TO splitting is from Born charges and ε∞ found by perturbation theory with r²SCAN.", "The optical frequencies at Γ are without the shift of the longitudinal modes.", "The sums over the modes are given whether or not the crystal survives to each temperature, and leave out anharmonicity and thermal expansion.", "An instability between the calculated wavevectors could be missed, as could a weak one to a uniform strain.", "The Debye temperature is that of a Debye spectrum with the same mean frequency, and can lie far from the usual one, which rests on the sound waves.", "The dispersion's lines are in the reciprocal axes of the conventional cell, and run from Γ up to the wave that doubles the primitive cell. A point with * is interpolated, which is least sure for the lowest branches, and can make a real mode imaginary. At ζ = 0 the longitudinal modes have their shift for that direction.", "The remaining notes are on the crystal's structure and ground state.", "A crystal with this formula and space group has been made, but this one began from another, predicted structure, and needn't have the same arrangement of atoms.", "The gap in r²SCAN is typically 20 to 30% too narrow, by our tests."], "values": {"has_imaginary_modes": false, "highest_frequency_cm-1": 917, "optical_frequencies_at_gamma_cm-1": [172, 172, 179, 179, 243, 243, 360, 371, 573, 647, 658, 658, 660, 660, 667, 667, 670, 670, 742, 843, 853], "highest_longitudinal_frequency_at_gamma_cm-1": 917, "frequencies_at_zone_boundary_cm-1": {"A": [97, 97, 97, 97, 191, 191, 226, 226, 226, 226, 506, 506, 659, 659, 659, 659, 669, 669, 669, 669, 785, 785, 891, 891], "M": [236, 264, 283, 306, 308, 352, 376, 394, 518, 518, 582, 597, 649, 657, 657, 662, 668, 673, 677, 701, 737, 737, 752, 754], "L": [261, 261, 289, 289, 340, 340, 361, 361, 554, 554, 560, 560, 659, 659, 660, 660, 671, 671, 684, 684, 739, 739, 753, 753]}, "dispersion_cm-1": {"(ζ, 0, 0)": {"ζ = 0": [0, 0, 0, 172, 172, 179, 179, 243, 243, 360, 371, 573, 647, 658, 658, 660, 660, 667, 667, 670, 742, 843, 853, 917], "ζ = 1/8*": [92, 93, 170, 200, 205, 234, 241, 265, 301, 364, 374, 555, 646, 657, 661, 667, 669, 670, 672, 677, 738, 838, 844, 904], "ζ = 1/4": [172, 181, 254, 256, 284, 303, 308, 325, 403, 427, 431, 521, 645, 656, 662, 667, 670, 673, 677, 690, 734, 819, 821, 868], "ζ = 3/8*": [221, 246, 286, 293, 295, 331, 340, 434, 443, 518, 529, 543, 647, 657, 661, 662, 667, 673, 675, 686, 731, 776, 779, 814], "ζ = 1/2": [236, 264, 283, 306, 308, 352, 376, 394, 518, 518, 582, 597, 649, 657, 657, 662, 668, 673, 677, 701, 737, 737, 752, 754]}, "(ζ, ζ, 0)": {"ζ = 0": [0, 0, 0, 172, 172, 179, 179, 243, 243, 360, 371, 573, 647, 658, 658, 660, 660, 667, 667, 670, 742, 843, 853, 917], "ζ = 1/6*": [205, 231, 279, 283, 300, 302, 345, 359, 414, 442, 450, 512, 644, 656, 669, 672, 676, 676, 680, 685, 732, 806, 809, 848], "ζ = 1/4": [267, 287, 311, 331, 360, 379, 415, 425, 458, 513, 519, 532, 641, 646, 665, 668, 679, 683, 695, 700, 725, 752, 755, 781], "ζ = 1/3*": [261, 325, 325, 367, 393, 393, 451, 451, 470, 522, 522, 549, 632, 651, 661, 661, 686, 686, 706, 708, 724, 724, 741, 741], "ζ = 1/2": [236, 264, 283, 306, 308, 352, 376, 394, 518, 518, 582, 597, 649, 657, 657, 662, 668, 673, 677, 701, 737, 737, 752, 754]}, "(0, 0, ζ)": {"ζ = 0": [0, 0, 0, 172, 172, 179, 179, 243, 243, 360, 371, 576, 658, 658, 660, 660, 667, 667, 670, 670, 741, 843, 853, 906], "ζ = 1/8*": [25, 25, 49, 158, 158, 192, 192, 242, 242, 324, 405, 571, 658, 658, 660, 660, 667, 667, 670, 670, 745, 833, 862, 905], "ζ = 1/4*": [49, 49, 97, 139, 139, 205, 205, 239, 239, 281, 441, 556, 658, 658, 660, 660, 667, 667, 670, 670, 755, 818, 873, 902], "ζ = 3/8*": [73, 73, 118, 118, 145, 217, 217, 234, 234, 237, 475, 533, 658, 658, 659, 659, 668, 668, 669, 669, 769, 802, 883, 897], "ζ = 1/2": [97, 97, 97, 97, 191, 191, 226, 226, 226, 226, 506, 506, 659, 659, 659, 659, 669, 669, 669, 669, 785, 785, 891, 891]}}, "density_of_states": {"bin_width_cm-1": 50, "percent_of_modes": [0, 0, 1, 2, 5, 9, 8, 7, 5, 3, 7, 2, 5, 28, 7, 5, 3, 2, 0]}, "mean_frequency_cm-1": 532, "mean_frequency_by_element_cm-1": {"Al": 438, "N": 626}, "debye_temperature_of_the_mean_frequency_K": 1021, "widest_gap_cm-1": 35, "branch_groups": [{"branches": 12, "range_cm-1": [0, 597], "kinetic_energy_percent": {"Al": 79, "N": 21}}, {"branches": 8, "range_cm-1": [632, 709], "kinetic_energy_percent": {"N": 77, "Al": 23}}, {"branches": 4, "range_cm-1": [724, 917], "kinetic_energy_percent": {"N": 83, "Al": 17}}], "zero_point_energy_meV_per_atom": 99.0, "vibrational_free_energy_meV_per_atom": {"50 K": 99, "100 K": 99, "200 K": 96, "298 K": 88, "600 K": 36, "1000 K": -84}, "vibrational_entropy_J_per_K_mol_atoms": {"50 K": 0.1, "100 K": 1.0, "200 K": 5.0, "298 K": 9.8, "600 K": 22.8, "1000 K": 34.4}, "isochoric_heat_capacity_J_per_K_mol_atoms": {"50 K": 0.4, "100 K": 2.7, "200 K": 9.5, "298 K": 14.8, "600 K": 21.5, "1000 K": 23.6}, "isochoric_specific_heat_at_298_K_J_per_g_K": 0.724, "mean_on_site_force_constant_N_per_m": {"Al": 353, "N": 348}, "rms_displacement_along_one_axis_at_298_K_Å": {"Al": 0.055, "N": 0.058}, "rms_displacement_along_one_axis_at_0_K_Å": {"Al": 0.041, "N": 0.047}, "rms_displacement_by_axis_at_298_K_Å": {"Al": {"c": 0.056, "perpendicular to c": 0.055}, "N": {"c": 0.058, "perpendicular to c": 0.058}}}, "measured": ["Measured on AlN (wurtzite, P63mc): Debye temperature 1150 K.", "Measured on AlN (wurtzite, P63mc): heat capacity 30.6 J/(mol K), or 15.3 J/(K·mol of atoms) (300 K).", "Measured on AlN (wurtzite, P63mc): heat capacity 30.1 J/(mol K) (298 K).", "Measured on AlN (F-43m): highest zone-centre phonon 646 cm⁻¹ (film, infrared spectroscopic ellipsometry).", "Measured on AlN (hexagonal, P63mc): standard entropy 20.14 J/(mol K) (298 K).", "Measured on AlN (wurtzite, P63mc): standard entropy 20 J/(mol K) (298 K).", "Measured on AlN (hexagonal, P63mc): standard entropy 20.14 J/(mol K), or 10.07 J/(K·mol of atoms) (298 K).", "Measured on AlN (wurtzite, P63mc): zone-centre LO phonon 910 cm⁻¹ (polar optical phonon).", "Measured on AlN (wurtzite, P63mc): zone-centre LO phonon 894 cm⁻¹ (A1, low temperature, first-order Raman scattering).", "Measured on AlN (hexagonal, P63mc): zone-centre LO phonon 912 cm⁻¹ (single crystal, E1, infrared spectroscopy)."], "structure": {"cell": {"a": 3.097, "c": 10.034}, "sites": [["Al", "2a", 0, 0, 0], ["Al", "2b", "1/3", "2/3", 0.2489], ["N", "2a", 0, 0, 0.3105], ["N", "2b", "1/3", "2/3", 0.0605]], "relaxed_in": "r²SCAN", "starting_structure": "a calculated one from the Open Quantum Materials Database"}, "ground_state": {"method": "r²SCAN", "program": "dft", "energy_above_hull_meV_per_atom": 13, "magnetic_order": "none"}, "notes_on_the_results": {"notes": ["The zone's boundary is listed only where a wave doubles the cell. The softest mode there has 67% of its kinetic energy on Al and 33% on N, and moves the atoms mostly perpendicular to c.", "The remaining notes are on the crystal's structure and ground state.", "The crystal lies 13 meV per atom above another structure of this formula, a measured one (COD 9008860) in space group P6_3mc too but with its atoms arranged differently."]}, "run_times": {"this_property": ["r²SCAN single point, 9 runs (8 atoms, 256 k-points): 7 to 12 s each on 4 vCPUs (AMD EPYC), summing to 98 s.", "r²SCAN single point, 49 runs: from 5 s (16 atoms, 128 k-points) to 14 s (32 atoms, 64 k-points) on 16 vCPUs, summing to 7.0 min.", "r²SCAN DFPT permittivity and Born charges with their ground state (8 atoms, 192 k-points, further k-points of its own for the field's response): 13 s on 4 vCPUs (AMD EPYC).", "phonopy, phonon spectrum and thermal properties from given force constants (8 atoms): 3 s on 4 vCPUs (AMD EPYC).", "phonopy, phonon density of states from given force constants (8 atoms): 2 s on 4 vCPUs (AMD EPYC).", "phonopy, phonon dispersion from given force constants (8 atoms): 2 s on 4 vCPUs (AMD EPYC).", "Together these used 2.0 vCPU-hours."]}}